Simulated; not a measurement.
{"formula": "CuGaI4", "space_group": "I-4", "property": "Seebeck coefficient against doping and temperature", "of": {"carriers": "electrons"}, "method": {"name": "Boltzmann equation at a constant relaxation time, on HSE06's bands with spin–orbit coupling, as our own script fitted them to its levels and r²SCAN's", "program": "The DFT code and BoltzTraP2 26.3.1", "known_error": "In our only tests with gaps over 1 eV in r²SCAN, on three oxides and TiCoSb, whose gaps reach 2.2 eV, it fell short of all 14 measured coefficients, typically by a third."}, "notes": ["BoltzTraP2 interpolated the bands from 169 k-points that symmetry leaves distinct, and misses further points near the edges by about 1 meV.", "Each mass is that of one parabolic band with as many electrons and the same conductivity or Seebeck coefficient.", "The values without an axis are for grains of all orientations side by side.", "While one sign of carrier conducts, the coefficient depends on how the relaxation time changes with energy, and not on its length. The second set of values has scattering in proportion to the density of states, which in doped crystals missed measurements by more, nearly always falling short, and sometimes had the wrong sign.", "Doping only moves the Fermi level in the static crystal's bands, which is crude at 10²¹ per cm³. Phonon drag and polarons are left out, and whether the crystal can be so doped or so heated isn't calculated.", "The remaining notes are on the crystal's structure and ground state.", "r²SCAN+rVV10 puts Cu's and Ag's filled d levels too high, so such a compound's gap is typically 1 to 2 eV too narrow, and can close.", "With spin–orbit coupling a gap in r²SCAN+rVV10 is usually too narrow, so it needn't be nearer the real one than the gap without."], "structure": {"cell": {"a": 6.07, "c": 11.472}, "sites": [["Cu", "2a", 0, 0, 0], ["Ga", "2c", 0, 0.5, 0.25], ["I", "8g", 0.2439, 0.2492, 0.3772]], "relaxed_in": "r²SCAN+rVV10", "starting_structure": "a measured one from the Crystallography Open Database"}, "values": {"net_doping_per_cm3": [1e+18, 1e+19, 1e+20, 1e+21], "seebeck_coefficient_microvolt_per_K": {"300 K": [-496, -305, -158, -62], "600 K": [-642, -445, -260, -108], "900 K": [-707, -509, -315, -136]}, "seebeck_coefficient_with_scattering_by_density_of_states_microvolt_per_K": {"300 K": [-403, -210, -56, -16], "600 K": [-521, -325, -144, -38], "900 K": [-600, -402, -212, -69]}, "seebeck_coefficient_by_axis_microvolt_per_K": {"a": {"300 K": [-505, -314, -167, -68], "600 K": [-655, -458, -272, -114], "900 K": [-717, -519, -324, -142]}, "c": {"300 K": [-474, -282, -127, -9], "600 K": [-588, -391, -204, -50], "900 K": [-649, -451, -257, -84]}}, "conductivity_over_relaxation_time_1e18_per_ohm_m_s": {"300 K": [0.033, 0.33, 3.0, 22], "600 K": [0.026, 0.26, 2.5, 19], "900 K": [0.021, 0.21, 2.0, 17]}, "conductivity_over_relaxation_time_by_axis_1e18_per_ohm_m_s": {"a": {"300 K": [0.036, 0.36, 3.5, 29], "600 K": [0.032, 0.32, 3.1, 26], "900 K": [0.027, 0.27, 2.6, 22]}, "c": {"300 K": [0.026, 0.25, 2.1, 7.2], "600 K": [0.015, 0.15, 1.3, 6.0], "900 K": [0.0093, 0.092, 0.85, 4.9]}}, "fermi_level_above_the_conduction_band_bottom_eV": {"300 K": [-0.08, -0.01, 0.07, 0.21], "600 K": [-0.23, -0.11, 0.01, 0.19], "900 K": [-0.43, -0.25, -0.06, 0.16]}, "conductivity_mass_in_electron_masses": {"300 K": [0.86, 0.87, 0.93, 1.3], "600 K": [1.1, 1.1, 1.1, 1.5], "900 K": [1.3, 1.3, 1.4, 1.7]}, "seebeck_mass_in_electron_masses": {"300 K": [1.0, 1.1, 1.4, 2.1], "600 K": [1.6, 1.6, 1.7, 2.0], "900 K": [1.7, 1.7, 1.8, 1.8]}, "highest_power_factor_over_relaxation_time_1e10_W_per_m_K2_s": {"300 K": 10, "600 K": 25, "900 K": 33}, "doping_at_that_power_factor_per_cm3": {"300 K": 4e+20, "600 K": 5e+20, "900 K": 6e+20}, "seebeck_coefficient_at_that_power_factor_microvolt_per_K": {"300 K": -96, "600 K": -148, "900 K": -171}, "with_a_coefficient_of_at_least_100_microvolt_per_K": {"highest_power_factor_over_relaxation_time_1e10_W_per_m_K2_s": {"300 K": 10}, "doping_at_that_power_factor_per_cm3": {"300 K": 4e+20}, "seebeck_coefficient_at_that_power_factor_microvolt_per_K": {"300 K": -101}}, "gap_of_these_bands_eV": 2.51}, "ground_state": {"method": "r²SCAN+rVV10", "program": "dft", "energy_above_hull_meV_per_atom": 0, "magnetic_order": "none"}, "notes_on_the_results": {"notes": ["The bands are r²SCAN's, corrected by a fit to HSE06's own levels at 48 k-points. Near the edges the fit misses a point that is left out of it by about 2 meV, on average.", "The bands have a gap of 2.51 eV, against a gap of 1.75 eV in r²SCAN with spin–orbit coupling.", "Within 0.3 eV of their bottom, the conduction bands have minima at the zone-boundary point k = (0, 0, 1) (one valley), at the zone-boundary point k = (0.5, 0.5, 0) (2 valleys, 0.08 eV higher) and at Γ (one valley, 0.14 eV higher). Here k is in the reciprocal axes of the conventional cell. Valleys with a barrier of under 15 meV between them count as one.", "The highest power factor is sought among the dopings of 10¹⁷ to 10²¹ per cm³ that give the coefficient the carriers' own sign, and leave the Fermi level within 0.5 eV of the gap. At 300 K its coefficient is under 100 μV/K in size, so the carriers' own conduction of heat would leave a poor thermoelectric."]}, "run_times": {"this_property": ["r²SCAN single point, 2 runs (6 atoms): 9 s (4×4×4 k-mesh) and 11 s (200 k-points) on 4 vCPUs (AMD EPYC).", "r²SCAN single point with band energies, 2 runs (6 atoms, 4×4×4 k-mesh): 9 s (bands at 12 k-points) and 17 s (bands at 62 k-points) on 4 vCPUs (AMD EPYC).", "r²SCAN+SOC single point with band energies, 4 runs (6 atoms, 4×4×4 k-mesh): from 13 s (bands at 34 k-points) to 25 s (bands at 112 k-points) on 16 vCPUs (Intel Xeon), summing to 79 s.", "r²SCAN+SOC single point with band energies, 2 runs (6 atoms, 4×4×4 k-mesh): 30 s (bands at 5 k-points) and 33 s (bands at 10 k-points) on 4 vCPUs (Intel Xeon).", "Gaussian-process model of a hybrid's correction to the bands, 3 runs: 1 to 2 s each on 4 vCPUs, summing to 4 s.", "HSE06+SOC single point with band energies, 2 runs (6 atoms, 16 k-points, light settings): 2.2 min (bands at 19 k-points) and 4.4 min (bands at 24 k-points) on 16 vCPUs (Intel Xeon).", "BoltzTraP2, band interpolation and Boltzmann transport (6 atoms, 10 bands, 169 irreducible k-points): 5 s on 4 vCPUs (Intel Xeon).", "BoltzTraP2, band interpolation and search for valleys (6 atoms, 10 bands, 169 irreducible k-points): 2 s on 4 vCPUs (Intel Xeon).", "Together these used 2.2 vCPU-hours."]}}